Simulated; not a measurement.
{"formula": "Tb7MnI12", "space_group": "R-3", "property": "orbital make-up of the electronic states", "method": {"name": "r²SCAN+rVV10, with Löwdin's projections of the states", "program": "our DFT code", "known_error": "In our tests on 61 crystals, our DFT code and VASP agreed within 0.05 eV on a centre and 1 point on a share nine times in ten, but another choice of orbitals often changes a share by 10 to 60% of itself, and typically moves a centre by 0.1 eV, or by 0.3 for an early metal's d and 0.7 for a metal's p."}, "notes": ["Our DFT code projects the states on free atoms' orbitals, made orthogonal by Löwdin's method, and our own script averages over energy, so counts and shares are approximate.", "A shell's centre is the mean energy of the middle 80% of its filled states, over all its element's atoms, and its marks are the means around their 10% and 90% points. Its count includes its share of the bonds, so a formally empty shell has one too.", "Energies are from the valence-band top, and states are counted down to −12 eV, or −17 for Tb 5d and I 5p. A shell may have gaps between its marks, so its centre is a mean and needn't be a level. Weight in a distant band can pull a mark far out, and the centre too.", "The shares of the highest filled and the lowest empty state are means over any states that are degenerate with them. Those within 0.3 eV can differ, since a flatter band nearby can outweigh that state.", "The rest of the states lies in shells that aren't named, such as most elements' outer s, or in no orbital, as between the atoms. Most metals' empty p shells aren't projected on, so their neighbours' counts and shares take in part of that weight.", "The d shell of Tb is wide enough to take in part of the neighbours' states, so its weight in the filled states can be too high.", "These states are calculated without spin–orbit coupling, which would split I 5p, and could mix or swap the make-up of the band edges.", "The remaining notes are on the crystal's structure and ground state.", "Tb is calculated as trivalent, with its 4f electrons held in the core, so their moment and levels are left out. Its PAW file is pslibrary's, regenerated with an added f projector that was set by agreement with VASP.", "The ground state leaves out spin–orbit coupling, which may narrow or close its gap.", "Without a U, the gap in r²SCAN+rVV10 of a compound with moments on an open d shell can be several times too narrow.", "r²SCAN+rVV10 can choose the wrong magnetic order, or give one to a crystal that really has none."], "structure": {"cell": {"a": 15.415, "c": 10.676}, "sites": [["Tb", "3a", 0, 0, 0], ["Tb", "18f", 0.0445, 0.1609, 0.3579], ["Mn", "3b", 0, 0, 0.5], ["I", "18f", 0.016, 0.5874, 0.1601], ["I", "18f", 0.0508, 0.1823, 0.8401]], "relaxed_in": "r²SCAN+rVV10", "starting_structure": "a calculated one from the Materials Project"}, "values": {"filled_shells": {"Tb 5d": {"electrons_per_atom": 2.1, "centre_eV": null, "lower_mark_eV": null, "upper_mark_eV": -0.1}, "Mn 3d": {"electrons_per_atom": 5.5, "centre_eV": -2.45, "lower_mark_eV": -3.0, "upper_mark_eV": -1.0}, "I 5p": {"electrons_per_atom": 5.3, "centre_eV": -4.26, "lower_mark_eV": -5.4, "upper_mark_eV": -3.1}}, "shares_within_0.3_eV_of_the_valence_band_top_percent": {"Tb 5d": 70, "I 5p": 9, "Mn 3d": 1, "the rest": 21}, "shares_within_0.3_eV_of_the_conduction_band_bottom_percent": {"Tb 5d": 79, "I 5p": 11, "Mn 3d": 3, "the rest": 7}, "shares_of_the_highest_filled_state_percent": {"Tb 5d": 69, "I 5p": 10, "the rest": 20}, "shares_of_the_lowest_empty_state_percent": {"Tb 5d": 80, "I 5p": 13, "the rest": 7}}, "ground_state": {"method": "r²SCAN+rVV10", "program": "our DFT code", "energy_above_hull_meV_per_atom": 3, "magnetic_order_without_4f_moments": "antiferromagnetic"}, "notes_on_the_results": {"notes": ["Part of Tb 5d lies far down, among the s bands, which pull its lower mark down to −8.6 eV, and can pull its centre too, which comes out at −2.79 eV, so neither is given as a value."]}, "run_times": {"this_property": ["Our DFT code, r²SCAN+rVV10 single point with density of states (40 atoms, 3×3×3 k-mesh, 5×5×5 k-mesh for the density of states, spin-polarised): 6.4 min on 16 vCPUs (AMD EPYC)."]}}